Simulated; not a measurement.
{"formula": "Co2FeGe", "space_group": "Fm-3m", "property": "relaxed structure and ground state", "method": {"name": "PBEsol", "program": "VASP 6.6.1", "in_general": "The crystal is relaxed with density functional theory in VASP, a plane-wave PAW code, using PBEsol, a GGA functional, with spin. DFT starts from a learned potential's guess (PET-MAD or PET-OMat) where that lies near the starting structure, and from the starting structure too where the guess goes far. A few collinear magnetic orders are tried wherever a moment survives, and the relaxation keeps the starting symmetry unless such an order lowers it. All this is at 0 K, for perfectly ordered crystals, without zero-point energy, spin–orbit coupling, a Hubbard U or long-range dispersion forces. VASP gives the energies, forces and stresses, and our own optimiser moves the atoms and the cell, with the stress corrected for the finite cutoff."}, "structure": {"cell": {"a": 5.651}, "sites": [["Co", "8c", 0.25, 0.25, 0.25], ["Fe", "4a", 0, 0, 0], ["Ge", "4b", 0.5, 0.5, 0.5]], "relaxed_in": "PBEsol", "starting_structure": "a calculated one from the Materials Project", "before_relaxation": {"space_group": "Fm-3m", "cell": {"a": 5.703}, "sites": [["Co", "8c", 0.25, 0.25, 0.25], ["Fe", "4a", 0, 0, 0], ["Ge", "4b", 0.5, 0.5, 0.5]]}}, "values": {"volume_Å3_per_atom": 11.28, "density_g_per_cm3": 9.07, "formation_energy_eV_per_atom": -0.174, "band_gap_eV": 0.0, "magnetic_order": "ferromagnetic", "net_spin_moment_μB_per_formula_unit": 5.41, "largest_atomic_spin_moment_μB": 2.75}, "notes_on_the_results": {"notes": ["Relaxed Co₂FeGe: space group Fm-3m, 4 atoms in the primitive cell, 11.28 Å³ per atom, 9.07 g/cm³", "Neighbours: Co has 4 Fe at 2.45 Å, 4 Ge at 2.45 Å and 6 Co at 2.83 Å. Fe has 8 Co at 2.45 Å and 6 Ge at 2.83 Å. Ge has 8 Co at 2.45 Å and 6 Fe at 2.83 Å. The shortest Fe–Fe distance is 4.00 Å and Ge–Ge 4.00 Å.", "Formation energy: −0.174 eV per atom, from ferromagnetic hcp Co (space group P6_3/mmc), hcp Fe (space group P6_3/mmc, antiferromagnetic in PBEsol, unlike the real metal; PBEsol puts this form 36 meV per atom lower than bcc Fe) and Ge (space group Fd-3m).", "Magnetism: ferromagnetic, with a net moment of 5.41 μB per formula unit (μ₀M = 1.397 T). The moments within atomic spheres, whose radii are about 0.4 of each atom's shortest bond and so grow with it, are Co 1.33, Fe 2.75 μB.", "This is the lowest state found from nine collinear starts. On the structure relaxed from parallel spins, rougher runs with fewer k-points give the states these energies in meV per Co or Fe atom, by the share of pairs that are opposed: parallel, 0; 1/4 of Co–Fe at 2.45 Å and 1/3 of Co–Co at 2.83 Å (1.0 μB on Co), +73; 1/4 of Co–Fe at 2.45 Å and half of Co–Co at 2.83 Å (0.9 μB on Co), +85. With each relaxed and with the full k-points, the best other state of short period lies 76 meV per Co or Fe atom higher. An order that turns over less often, as with two layers up and two down, or unevenly, as with one spin in four, lies closer to parallel spins, at +58 meV per Co or Fe atom with the full k-points, but isn't counted as the best other state. The list leaves out further states, from +122 up.", "Band gap (PBEsol): none, so it is a metal. The density of states at the Fermi level, averaged over about 0.1 eV, is 0.93 per eV per atom. Its spin polarisation is 59%, in favour of the minority spin."]}, "run_times": {"this_calculation": ["VASP, PBEsol single point, 11 runs: from 14 s (4 atoms, 8×8×8 k-mesh, light settings) to 2.3 min (8 atoms, 256 k-points, spin-polarised, light settings) on 16 vCPUs, summing to 12 min.", "VASP, PBEsol single point, 2 runs (16 atoms, spin-polarised): 4.0 min (128 k-points, light settings) and 12 min (240 k-points) on 32 vCPUs (AMD EPYC).", "The learned potential PET-OMat, finite-difference Hessian to precondition DFT's relaxation, 8 runs: from 8 s to 12 s (both of those: 16 atoms) on 4 vCPUs, summing to 82 s.", "VASP, PBEsol relaxation, 6 runs (spin-polarised): from 45 s (4 atoms, 432 k-points, 3 steps) to 12 min (8 atoms, 216 k-points, 6 steps) on 16 vCPUs, summing to 34 min.", "VASP, PBEsol relaxation, 2 runs (16 atoms, spin-polarised): 20 min (240 k-points, 4 steps) and 24 min (108 k-points, 6 steps) on 32 vCPUs (AMD EPYC).", "VASP, PBEsol single point with band energies (4 atoms, 13×13×13 k-mesh, bands at 96 k-points, spin-polarised): 75 s on 16 vCPUs (AMD EPYC).", "Together these used 44 vCPU-hours."]}}